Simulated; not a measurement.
{"formula": "CdZnTe2", "space_group": "P-4m2", "property": "band gap under pressure", "method": {"name": "r²SCAN+rVV10, from cells of slightly less and more volume with the shape and atoms relaxed, at 0 K", "program": "dft", "known_error": "In our tests of r²SCAN on nine mostly stiff crystals without moments, the gap's dE/d ln V was on average 1.0 eV from the measured one and its dE/dP 7 meV per GPa, though a soft crystal's error per GPa can be many times that."}, "notes": ["The slopes leave out spin–orbit coupling, which can change them.", "The remaining notes are on the crystal's structure and ground state.", "The gap in r²SCAN+rVV10 is typically 20 to 30% too narrow, by our tests.", "With spin–orbit coupling a gap in r²SCAN+rVV10 is usually too narrow, so it needn't be nearer the real one than the gap without."], "values": {"gap_slope_with_pressure_meV_per_GPa": 80.1, "gap_slope_with_log_volume_eV": -3.78, "least_direct_gap_slope_with_log_volume_eV": -3.78, "hydrostatic_bulk_modulus_GPa": 47.2}, "structure": {"cell": {"a": 4.436, "c": 6.346}, "sites": [["Cd", "1a", 0, 0, 0], ["Zn", "1c", 0.5, 0.5, 0.5], ["Te", "2g", 0, 0.5, 0.2705]], "relaxed_in": "r²SCAN+rVV10", "starting_structure": "an ordered model of a disordered alloy, made by putting other elements into a structure from the Materials Project or the Crystallography Open Database and relaxing it with the learned potential PET-OMat"}, "ground_state": {"method": "r²SCAN+rVV10", "program": "dft", "energy_above_hull_meV_per_atom": 12, "band_gap_eV": 1.38, "band_gap_with_spin_orbit_eV": 1.11, "magnetic_order": "none"}, "notes_on_the_results": {"notes": ["With 2% less and more volume (steps of 0.02 in ln V), and the shape and atoms relaxed, the pressure changes by +0.99 and −0.90 GPa, which is a bulk modulus of 47.2 GPa. Each 1% of volume changes a by 0.35% and c by 0.30%.", "The r²SCAN+rVV10 gap changes by +76 meV when squeezed and by −75 meV when stretched, so dE/d ln V is −3.78 eV and dE/dP is 80.1 meV per GPa.", "The gap stays direct, so the least direct gap has nearly the same slope.", "The remaining notes are on the crystal's structure and ground state.", "Another structure of this formula, one from the Materials Project in space group I-42d, lies 8 meV per atom below the crystal."]}, "run_times": {"this_property": ["r²SCAN+rVV10 relaxation in a fixed cell, 5 runs (4 atoms, 294 k-points): from 9 s (1 step) to 13 s (3 steps) on 4 vCPUs (AMD EPYC), summing to 57 s.", "r²SCAN+rVV10 single point with band energies, 3 runs (4 atoms, 72 k-points, bands at 42 k-points): 6 to 7 s each on 4 vCPUs (AMD EPYC), summing to 20 s.", "Together these used 5.1 vCPU-minutes."]}}